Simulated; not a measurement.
{"material": "amorphous Si₀.₈Zn₀.₂O₁.₈ on monolayer WSe₂", "family": "amorphous insulators on monolayer channels", "design": {"channel": "WSe2", "host": "Si", "guest": "Zn", "share": 0.2, "nitrogen": 0}, "what": "one cell of amorphous Si₀.₈Zn₀.₂O₁.₈", "formula": "Zn8O72Si32", "method": "Quenched from the melt with the learned potential PET-MAD, which also gave the vibrations, and relaxed with its cell in r²SCAN (our DFT code). The gap with vibrations is from one snapshot, so its difference from the gap at rest is noisy. A gap is at Γ. It passes over one filled level for every 20 anions, and up to as many empty ones that are spread over fewer than ten atoms. The optical permittivity is from r²SCAN in VASP.", "check_against_measurements": {"summary": "This method failed its check, against 20 barriers for holes by photoemission on MoS₂ and WS₂ of one or more layers. A change of insulator was 1.31 eV off (root mean square), where 0.5 was allowed and predicting no change gives 1.28. The values were 1.0 eV off, and the worst, one each of TiO₂ and ZnO, 2.5 eV. Three changes of channel on silica were 0.95 eV off, against 0.57. Six conduction edges by internal photoemission were from 0.4 eV too low to 1.4 eV too high. These figures are from before hydrogen was tethered to the anions in the melt. The channel's gap, which the barrier for electrons subtracts, is unchecked, as are the density, the permittivity and the bonds.", "properties": {}}, "caveats": ["By our own rule, a cell is partly crystallised if its cations' strongest Bragg peak is over half a perfect crystal's. Glassy ones have 0.15 to 0.4 of it, and some lie between.", "The hybrid's gaps of these glasses can miss those of real films by about 2 eV either way. Silica's is 9.9 eV against a measured 8.9 (Afanas'ev and Stesmans, 2000)."], "quench_ps": 13.8, "partly_crystallised": false, "density_g_cm3": 2.627, "optical_permittivity_zz": 2.315, "gap_ev": {"r2scan": 4.428, "hse06": 5.68, "dielectric_dependent_pbe0": 8.348, "dielectric_dependent_pbe0_with_vibrations": 8.153}, "cations": {"Si": {"anions_around": 4.0, "median_bond_angstrom": 1.619}, "Zn": {"anions_around": 3.75, "median_bond_angstrom": 1.97}}, "largest_force_left_ev_angstrom": 0.044, "structure_from_learned_potential": {"lattice_angstrom": [[11.824, 0.0, 0.0], [0.0, 11.824, 0.0], [0.0, 0.0, 11.824]], "sites_fractional": [["O", 0.6556, 0.0962, 0.6854], ["Si", 0.4102, 0.1145, 0.1493], ["Si", 0.9137, 0.1918, 0.9581], ["Si", 0.8852, 0.2881, 0.4892], ["Si", 0.9861, 0.0605, 0.7501], ["O", 0.4962, 0.3853, 0.2146], ["O", 0.5753, 0.8278, 0.4343], ["O", 0.54, 0.8293, 0.6514], ["Si", 0.0936, 0.3611, 0.6454], ["O", 0.269, 0.8098, 0.1232], ["O", 0.3498, 0.4974, 0.6127], ["Zn", 0.2684, 0.0826, 0.3306], ["Si", 0.6904, 0.6118, 0.0795], ["O", 0.3659, 0.8401, 0.5079], ["O", 0.7142, 0.1491, 0.2719], ["O", 0.3602, 0.4841, 0.0684], ["O", 0.2041, 0.628, 0.0095], ["O", 0.689, 0.7314, 0.0114], ["O", 0.4804, 0.6518, 0.5219], ["Si", 0.2361, 0.9364, 0.077], ["Si", 0.0696, 0.9247, 0.4088], ["Si", 0.2404, 0.8245, 0.5628], ["Si", 0.7742, 0.62, 0.3356], ["Si", 0.4886, 0.4463, 0.0898], ["O", 0.8888, 0.8757, 0.109], ["O", 0.1806, 0.4087, 0.9754], ["Zn", 0.6869, 0.1698, 0.4257], ["O", 0.7842, 0.9215, 0.9155], ["O", 0.8978, 0.5596, 0.3364], ["Si", 0.2078, 0.5149, 0.3155], ["O", 0.2137, 0.929, 0.646], ["Si", 0.6999, 0.8056, 0.8957], ["O", 0.9718, 0.9452, 0.5001], ["O", 0.4575, 0.2119, 0.6381], ["O", 0.7678, 0.5164, 0.0175], ["O", 0.7764, 0.7457, 0.3916], ["Zn", 0.7534, 0.0377, 0.7912], ["O", 0.9005, 0.0823, 0.0365], ["Zn", 0.692, 0.6176, 0.7214], ["O", 0.2308, 0.6175, 0.23], ["Si", 0.2683, 0.5125, 0.9703], ["O", 0.9756, 0.333, 0.5787], ["Si", 0.0143, 0.862, 0.1618], ["Si", 0.2301, 0.565, 0.5745], ["O", 0.7547, 0.9519, 0.49], ["O", 0.3263, 0.1167, 0.4812], ["O", 0.1531, 0.8266, 0.4558], ["O", 0.5201, 0.0554, 0.1994], ["Si", 0.6961, 0.4623, 0.5224], ["Si", 0.9518, 0.4424, 0.2886], ["O", 0.7013, 0.0133, 0.089], ["O", 0.549, 0.1936, 0.8467], ["O", 0.3608, 0.2082, 0.2425], ["O", 0.2046, 0.29, 0.6082], ["O", 0.9057, 0.4179, 0.1628], ["Si", 0.7017, 0.8617, 0.3996], ["O", 0.0483, 0.9744, 0.8297], ["O", 0.5646, 0.5592, 0.0851], ["O", 0.6934, 0.5314, 0.4028], ["O", 0.7536, 0.7361, 0.7964], ["O", 0.3165, 0.5311, 0.8466], ["O", 0.5515, 0.1049, 0.4671], ["O", 0.4196, 0.1672, 0.0273], ["O", 0.9218, 0.3311, 0.365], ["O", 0.3041, 0.0251, 0.167], ["O", 0.1027, 0.9524, 0.1089], ["O", 0.8938, 0.1432, 0.8285], ["Si", 0.1918, 0.6962, 0.1261], ["Si", 0.4847, 0.8825, 0.7668], ["Si", 0.4898, 0.7889, 0.5304], ["O", 0.0562, 0.1283, 0.6588], ["O", 0.967, 0.4539, 0.9485], ["O", 0.0863, 0.4588, 0.2917], ["O", 0.7328, 0.6345, 0.2066], ["O", 0.1248, 0.4952, 0.6234], ["O", 0.7523, 0.3332, 0.503], ["Si", 0.4577, 0.2561, 0.9279], ["Si", 0.5319, 0.1283, 0.7273], ["Si", 0.8212, 0.9725, 0.0418], ["Zn", 0.3875, 0.6601, 0.8049], ["O", 0.0733, 0.355, 0.7799], ["O", 0.06, 0.7346, 0.1393], ["O", 0.222, 0.5678, 0.4395], ["O", 0.0397, 0.2428, 0.9663], ["O", 0.4544, 0.0153, 0.7476], ["O", 0.2717, 0.9648, 0.9532], ["O", 0.4465, 0.2978, 0.4236], ["O", 0.7638, 0.5259, 0.6183], ["O", 0.8738, 0.0044, 0.6772], ["O", 0.5251, 0.5874, 0.729], ["Si", 0.8642, 0.421, 0.0323], ["Si", 0.4463, 0.1801, 0.4995], ["Si", 0.4819, 0.5442, 0.6064], ["Zn", 0.2069, 0.9379, 0.8114], ["O", 0.5634, 0.4454, 0.5585], ["O", 0.007, 0.8828, 0.2958], ["O", 0.8581, 0.1495, 0.4956], ["O", 0.8258, 0.2927, 0.9931], ["O", 0.581, 0.8681, 0.865], ["O", 0.5261, 0.3566, 0.994], ["Si", 0.657, 0.0416, 0.216], ["Si", 0.8647, 0.0148, 0.54], ["O", 0.2357, 0.6955, 0.6194], ["O", 0.3717, 0.814, 0.7972], ["Si", 0.0687, 0.3673, 0.9143], ["Zn", 0.3281, 0.3257, 0.7051], ["Si", 0.4033, 0.3305, 0.2985], ["Zn", 0.1867, 0.0985, 0.5719], ["O", 0.2966, 0.4124, 0.3043], ["O", 0.6889, 0.9241, 0.2805], ["O", 0.1324, 0.0455, 0.3994], ["O", 0.3528, 0.2938, 0.8545]]}, "structure_after_r2scan": {"lattice_angstrom": [[12.189, 0.115, -0.28], [0.115, 11.347, 0.003], [-0.28, 0.003, 11.769]], "sites_fractional": [["O", 0.6536, 0.1101, 0.6772], ["Si", 0.4214, 0.0973, 0.1575], ["Si", 0.9165, 0.2031, 0.9418], ["Si", 0.8844, 0.283, 0.4974], ["Si", 0.9917, 0.0474, 0.7473], ["O", 0.4866, 0.4061, 0.2222], ["O", 0.5781, 0.83, 0.4393], ["O", 0.5359, 0.8204, 0.6551], ["Si", 0.0909, 0.3728, 0.6525], ["O", 0.2599, 0.8038, 0.1264], ["O", 0.3529, 0.4861, 0.5959], ["Zn", 0.2647, 0.0836, 0.3321], ["Si", 0.6944, 0.6221, 0.0862], ["O", 0.3698, 0.8487, 0.5025], ["O", 0.696, 0.141, 0.3116], ["O", 0.376, 0.4979, 0.0442], ["O", 0.2123, 0.6351, 0.9808], ["O", 0.6859, 0.7506, 0.0257], ["O", 0.4789, 0.6474, 0.5124], ["Si", 0.2345, 0.938, 0.0801], ["Si", 0.0719, 0.92, 0.3989], ["Si", 0.2506, 0.8294, 0.5575], ["Si", 0.7762, 0.6106, 0.345], ["Si", 0.4951, 0.4519, 0.0913], ["O", 0.8923, 0.8897, 0.1038], ["O", 0.1888, 0.407, 0.9737], ["Zn", 0.6726, 0.1402, 0.47], ["O", 0.768, 0.9411, 0.9195], ["O", 0.8976, 0.55, 0.3459], ["Si", 0.1948, 0.5015, 0.301], ["O", 0.223, 0.9342, 0.644], ["Si", 0.6905, 0.8182, 0.9048], ["O", 0.9692, 0.9322, 0.4806], ["O", 0.4535, 0.2299, 0.6438], ["O", 0.7761, 0.5357, 0.0178], ["O", 0.7774, 0.7333, 0.4151], ["Zn", 0.7609, 0.0424, 0.7752], ["O", 0.8937, 0.1015, 0.0304], ["Zn", 0.6722, 0.6274, 0.725], ["O", 0.2031, 0.5959, 0.2016], ["Si", 0.2742, 0.5102, 0.9526], ["O", 0.9792, 0.3356, 0.5812], ["Si", 0.0187, 0.8663, 0.1462], ["Si", 0.237, 0.5609, 0.5565], ["O", 0.7547, 0.9494, 0.4992], ["O", 0.3105, 0.1393, 0.4833], ["O", 0.1589, 0.8238, 0.4542], ["O", 0.5252, 0.0259, 0.2101], ["Si", 0.6966, 0.4607, 0.5287], ["Si", 0.9458, 0.4285, 0.2935], ["O", 0.7094, 0.034, 0.1081], ["O", 0.5569, 0.1894, 0.8515], ["O", 0.3826, 0.2019, 0.2442], ["O", 0.1978, 0.287, 0.6452], ["O", 0.896, 0.4072, 0.1657], ["Si", 0.7031, 0.8524, 0.4092], ["O", 0.0597, 0.9637, 0.8308], ["O", 0.576, 0.5617, 0.0857], ["O", 0.6953, 0.5184, 0.4016], ["O", 0.7407, 0.7419, 0.8084], ["O", 0.3051, 0.5167, 0.8211], ["O", 0.5253, 0.1015, 0.478], ["O", 0.4402, 0.1427, 0.0332], ["O", 0.9139, 0.3161, 0.3692], ["O", 0.3085, 0.0199, 0.1746], ["O", 0.1053, 0.964, 0.1064], ["O", 0.9009, 0.1404, 0.8159], ["Si", 0.1829, 0.6912, 0.1019], ["Si", 0.4807, 0.8839, 0.7651], ["Si", 0.4902, 0.7896, 0.5266], ["O", 0.0498, 0.1129, 0.6491], ["O", 0.9815, 0.4747, 0.9741], ["O", 0.0769, 0.4404, 0.2975], ["O", 0.7372, 0.6392, 0.2156], ["O", 0.1315, 0.5004, 0.6052], ["O", 0.7596, 0.3309, 0.5217], ["Si", 0.4704, 0.2428, 0.9405], ["Si", 0.5331, 0.1376, 0.7242], ["Si", 0.816, 0.9914, 0.0457], ["Zn", 0.3748, 0.6545, 0.7808], ["O", 0.0588, 0.3957, 0.7826], ["O", 0.0559, 0.738, 0.0985], ["O", 0.2251, 0.5662, 0.4205], ["O", 0.04, 0.25, 0.9549], ["O", 0.4573, 0.0213, 0.7353], ["O", 0.2719, 0.9654, 0.9579], ["O", 0.4363, 0.3138, 0.4271], ["O", 0.7518, 0.542, 0.6231], ["O", 0.8828, 0.9809, 0.6776], ["O", 0.514, 0.5796, 0.7246], ["Si", 0.87, 0.4348, 0.0319], ["Si", 0.4321, 0.1939, 0.506], ["Si", 0.4812, 0.5345, 0.5968], ["Zn", 0.2153, 0.9308, 0.8112], ["O", 0.5688, 0.4369, 0.5574], ["O", 0.0223, 0.8636, 0.2828], ["O", 0.8599, 0.1415, 0.5084], ["O", 0.8336, 0.3142, 0.9637], ["O", 0.5703, 0.8739, 0.8708], ["O", 0.5363, 0.3443, 0.0137], ["Si", 0.6585, 0.0347, 0.2336], ["Si", 0.8739, 0.0014, 0.5396], ["O", 0.255, 0.6927, 0.6112], ["O", 0.3701, 0.8168, 0.7929], ["Si", 0.0691, 0.3841, 0.9187], ["Zn", 0.324, 0.3493, 0.731], ["Si", 0.4012, 0.3348, 0.2955], ["Zn", 0.1874, 0.1096, 0.5807], ["O", 0.2817, 0.3957, 0.2839], ["O", 0.7005, 0.9069, 0.2843], ["O", 0.1288, 0.0457, 0.3893], ["O", 0.3633, 0.2877, 0.8731]]}, "run_times": ["r²SCAN and HSE06 on the channel in our DFT code, 2 runs (3 to 12 atoms): 24 to 45 s each on 16 vCPUs (AMD EPYC, Intel Xeon).", "melt, quench and vibrations of the glass with PET-MAD, 6 runs (112 atoms): 1,899 to 2,480 s each on 4 vCPUs (AMD EPYC).", "r²SCAN relaxation of the glass in our DFT code, 6 runs (112 atoms): 128 to 332 s each on 16 vCPUs (AMD EPYC).", "levels of the glass in our DFT code, once with HSE06 and twice with dielectric-dependent PBE0, 6 runs (112 atoms): 210 to 525 s each on 16 vCPUs (AMD EPYC, Intel Xeon).", "melt and quench of the film with PET-MAD, 16 runs (152 atoms): 908 to 1,952 s each on 4 vCPUs (AMD EPYC, Intel Xeon).", "relaxation of the sheet on the film with PET-MAD and D3, 16 runs (188 atoms): 293 to 1,693 s each on 4 vCPUs (AMD EPYC, Intel Xeon).", "r²SCAN+rVV10 relaxation of the stack in our DFT code, 16 runs (188 atoms): 81 to 198 s each on 16 vCPUs (AMD EPYC, Intel Xeon)."]}